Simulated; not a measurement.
{"title": "Diffusion of Na through Ti, by vacancies", "series": ["Guests in Ti, on the host's site", "Na in elemental metals, on the host's site"], "method": "Plane-wave PAW DFT in our DFT code, in a neutral periodic cell of the ideal crystal, of fixed size, at 0 K, with no zero-point energy or spin–orbit coupling. The learned potential PET-OMat-S 1.0 proposed starting structures, and gives none of the values. r²SCAN relaxed them with quicker settings: a 2×2×2 k-mesh, a smearing of 0.2 eV, coarser grids, larger cores for a host's late metals, and plane waves that fade out around 390 eV. r²SCAN's energies are single points at those structures, on a 6×6×5 mesh (interpolated from a coarser one) with that cutoff at 390 eV and a search for lower electronic and magnetic states, and are extrapolated from a smearing of 0.1 eV to none. PBEsol, RPBE and optB86b-vdW gave single points on the coarse mesh, with spin only where r²SCAN has moments and with those structures stretched to each one's own lattice, and take r²SCAN's correction for the mesh.", "search": "The potential found 7 forms and tried 44 paths between them. r²SCAN then made 9 relaxations, screened the saddles that could matter by single points, and made 12 climbing-image elastic bands, from bent starts. No saddle's vibrations were calculated. The search allows one vacancy, within 5.2 Å of the guest, and at most one host atom on a wrong site, so it leaves out clusters of vacancies. This is diffusion through the perfect lattice, while in a real film grain boundaries are often much faster.", "definitions": "The migration barrier is the highest saddle of the lowest path found on which the guest can travel without end, over the defect's lowest form. The pair has to travel as a whole, so the vacancy must also get round the guest, or leave it and come back. A binding energy is positive where the two attract. The activation energies are the highest saddle over the lone guest on its site, with and without the cost of making the vacancy, and hold at low temperature while few guests are paired. But where a vacancy costs less than the binding energy, most guests on these sites are paired in equilibrium, so the one with equilibrium vacancies counts from the pair, and equals the migration barrier. Clusters aren't allowed for. A guest that prefers another sort of site has to pay that difference too. A removed host atom joins the host. A relaxation volume is by how much the defect would swell the crystal at a fixed shape (which the bulk modulus also assumes), and directions are on the conventional cell's three axes.", "known_errors": "Against measurements, the main method's activation energies were 7% off on average (0.23 eV, and at worst 32% too low, for Pt in Pt) for self-diffusion in 9 metals, and 6% off on average (0.22 eV, and at worst 17% too high, for Al in Zr) for 14 solutes in Ni, W, Ti and Zr. Differences between guests in one host were off by 0.28 eV, which is 74% of their mean size, and 10 of the 11 over 0.3 eV had the right sign. That misses our mark for the differences. The barrier wasn't checked apart from the other terms. In tests, a final mesh 1.6 times as dense moved 9 barriers by 0.01 eV on average (0.4% of their size, and 0.03 eV at most), and 21 vacancies' formation energies by 0.03 eV on average (1.4% of their size, and 0.13 eV at most). Cells of twice the size moved 14 barriers by 0.09 eV on average (3.0% of their size, and 0.39 eV at most), and 12 vacancies' formation energies by 0.07 eV on average (2.3% of their size, and 0.29 eV at most). VASP in our DFT code's place moved 7 barriers by 0.01 eV on average (0.3% of their size, and 0.02 eV at most), and 4 vacancies' formation energies by 0.01 eV on average (0.3% of their size, and 0.02 eV at most). The search can miss a lower path or form. Of 53 routes that a test searched again, twice as hard and with other potentials, 4 ended with a saddle or a resting form over 0.1 eV lower, and 2 with one that much higher, by up to 23% of the barrier. Binding energies are less sure in proportion. The denser mesh moved 7 of them by 0.03 eV on average (9% of their size, and 0.06 eV at most), and the larger cells moved 10 by 0.04 eV (10%, and 0.14 eV at most).", "doubts": ["Some of these results are doubtful; see the notes after them."], "host": {"name": "Ti", "structure": "hexagonal close-packed", "space_group": "P6_3/mmc (194)", "r²SCAN lattice constants, Å": [2.936, 2.936, 4.639], "r²SCAN bulk modulus, GPa": 117, "supercell": "96 sites, at least 11.74 Å from their images"}, "values": {"migration barrier, eV": {"r²SCAN": 0.69, "PBEsol": 0.69, "RPBE": 0.73, "optB86b-vdW": 0.68}, "vacancy's formation energy, eV": {"r²SCAN": 2.34, "PBEsol": 2.22, "RPBE": 2.08, "optB86b-vdW": 2.18}, "activation energy with equilibrium vacancies, eV": {"r²SCAN": 2.63, "PBEsol": 2.53, "RPBE": 2.45, "optB86b-vdW": 2.51}, "binding energy of the lowest pair, eV": {"r²SCAN": 0.4, "PBEsol": 0.37, "RPBE": 0.37, "optB86b-vdW": 0.36}, "activation energy at a fixed concentration of vacancies, eV": {"r²SCAN": 0.29, "PBEsol": 0.32, "RPBE": 0.36, "optB86b-vdW": 0.33}, "r²SCAN binding energy of a pair 5.09 Å apart, partly with the quicker settings, eV": 0.0, "the path's highest hop that moves the guest": {"in which": "the guest moves 2.07 Å", "its top over the lowest pair, eV": {"r²SCAN": 0.16, "PBEsol": 0.14, "RPBE": 0.16, "optB86b-vdW": 0.14}}, "directions": "That barrier is for travel in all three dimensions.", "agreement": "r²SCAN, PBEsol, RPBE and optB86b-vdW put the migration barrier from 0.68 to 0.73 eV, a spread of 7% of r²SCAN's value."}, "rates": {"about": "Each is log₁₀ of a rate in s⁻¹, as ν exp(−E/kT) with that functional's energy. ν is 3 THz, the frequency in a sine-shaped well of the limiting hop's r²SCAN height, length and mass. That leaves out the entropy and the number of equivalent hops, which can add two or more decades, and an error of 0.1 eV is 0.75 decades at 400 °C.", "one pair's passages over the highest saddle": {"100 °C": {"r²SCAN": 3.2, "PBEsol": 3.1, "RPBE": 2.6, "optB86b-vdW": 3.2}, "400 °C": {"r²SCAN": 7.3, "PBEsol": 7.3, "RPBE": 7.0, "optB86b-vdW": 7.4}, "800 °C": {"r²SCAN": 9.2, "PBEsol": 9.2, "RPBE": 9.1, "optB86b-vdW": 9.3}}, "one guest atom's, with equilibrium vacancies": {"100 °C": {"r²SCAN": -23.0, "PBEsol": -21.7, "RPBE": -20.6, "optB86b-vdW": -21.4}, "400 °C": {"r²SCAN": -7.2, "PBEsol": -6.5, "RPBE": -5.8, "optB86b-vdW": -6.3}, "800 °C": {"r²SCAN": 0.1, "PBEsol": 0.6, "RPBE": 1.0, "optB86b-vdW": 0.7}}}, "the lowest form, in r²SCAN": {"form": "The guest is on a site of Ti, 0.4 Å from its centre. Empty site: Ti (2.5 Å from the guest).", "guest's nearest atoms' distances, Å": {"Ti": [2.85, 2.85, 2.89, 2.89, 3.05, 3.05, 3.08, 3.15, 3.15, 3.19, 3.19]}, "guest's moment, μB": 0.03, "relaxation volume, Å³": 0.7, "atoms around the guest (x y z from it, Å)": "Ti -0.17 1.94 2.08; Ti -1.76 -0.82 2.08; Ti 1.31 -2.55 -0.40; Ti 2.86 0.14 -0.40; Ti 1.36 2.70 -0.37; Ti -1.66 -2.53 -0.37; Ti 1.36 -0.78 -2.65; Ti -1.67 2.65 -0.33; Ti -3.13 0.13 -0.33; Ti -1.64 -0.76 -2.63; Ti -0.16 1.80 -2.63"}, "the highest saddle, in r²SCAN": {"on a hop in which": "an atom of Ti moves 2.88 Å", "that atom's nearest atoms' distances, Å": {"Ti": [2.58, 2.77, 2.82, 2.87, 2.93, 2.94, 3.23, 3.24, 3.28, 3.29], "Na": [3.29]}, "guest's nearest atoms' distances, Å": {"Ti": [2.86, 2.87, 2.92, 2.95, 3.0, 3.02, 3.06, 3.06, 3.06, 3.08, 3.11, 3.29]}, "guest's moment, μB": 0.02, "relaxation volume, Å³": -0.8, "atoms around the guest (x y z from it, Å)": "Ti -0.02 1.82 2.20; Ti -1.62 -0.83 2.22; Ti 1.35 -2.58 -0.16; Ti 2.92 0.28 -0.28; Ti 1.41 -0.82 -2.52; Ti -1.62 -2.54 -0.18; Ti -0.11 1.80 -2.47; Ti 1.40 2.71 -0.17; Ti -1.62 -0.78 -2.48; Ti -1.62 2.61 -0.15; Ti -3.11 0.09 -0.16; Ti 2.23 -1.04 2.18"}, "path": {"about": "Energies here are r²SCAN's with the quicker settings, over form A, which is the lowest with the final ones. These hops can be repeated without end, and each round advances the guest by 2.32 Å along [0 0 1] on average.", "forms": {"A": {"energy, eV": 0.0, "form": "The guest is on a site of Ti, 0.4 Å from its centre. Empty site: Ti (2.5 Å from the guest)."}, "B": {"energy, eV": 0.4, "form": "The guest is on a site of Ti, 0.02 Å from its centre. Empty site: Ti (5.0 Å from the guest)."}, "C": {"energy, eV": 0.04, "form": "The guest is on a site of Ti, 0.37 Å from its centre. Empty site: Ti (2.6 Å from the guest)."}}, "hops": [{"from": "A", "to": "B", "in which": "an atom of Ti moves 2.88 Å", "top, eV": 0.75}, {"from": "B", "to": "C", "in which": "an atom of Ti moves 2.76 Å", "top, eV": 0.71}, {"from": "C", "to": "B", "in which": "an atom of Ti moves 2.76 Å", "top, eV": 0.71}, {"from": "B", "to": "A", "in which": "an atom of Ti moves 2.88 Å", "top, eV": 0.75}, {"from": "A", "to": "A", "in which": "the guest moves 2.07 Å", "top, eV": 0.15}]}, "notes_on_the_results": {"doubts": ["The final run for the highest saddle fell 0.12 eV into another electronic or magnetic state, and the atoms weren't relaxed again.", "The final run for another saddle fell 0.09 eV into another electronic or magnetic state, and the atoms weren't relaxed again."]}, "run_times": ["r²SCAN relaxation of the perfect supercell, in our DFT code (96 atoms): 96 s on 16 vCPUs (AMD EPYC).", "r²SCAN single points at the full cutoff, on the fine mesh with a search for lower electronic states, and on the coarse mesh, in our DFT code, 10 runs (95 to 96 atoms): 514 to 10,282 s each on 16 vCPUs (AMD EPYC, Intel Xeon).", "single points in PBEsol, RPBE, optB86b-vdW, in our DFT code, 4 runs (95 to 96 atoms): 118 to 7,413 s each on 8 vCPUs (AMD EPYC, Intel Xeon).", "relaxations of a reference crystal or molecule in each functional, in our DFT code, 4 runs (2 atoms): 6 to 18 s each on 8 vCPUs (AMD EPYC).", "a search for forms and paths with the learned potential PET-OMat-S 1.0, which only proposes structures (95 atoms): 280 s on 8 vCPUs (AMD EPYC).", "a stretch of the search for the lowest path, which is many r²SCAN relaxations and elastic bands, in our DFT code, 5 runs (95 atoms): 4 to 3,725 s each on 16 vCPUs (AMD EPYC, Intel Xeon).", "a search for single sites' forms with the learned potential PET-OMat-S 1.0, which only proposes structures, 2 runs (95 to 96 atoms): 65 to 112 s each on 4 vCPUs (AMD EPYC).", "r²SCAN relaxations of one site, in our DFT code, 2 runs (95 to 96 atoms): 255 to 321 s each on 8 vCPUs (AMD EPYC, Intel Xeon)."]}